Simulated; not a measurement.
{"material": "Yb on CdSe(10-10)", "family": "semiconductors under one contact", "design": {"semiconductor": "CdSe", "face": "(10-10)", "contact": "Yb"}, "name": "Yb on CdSe(10-10)", "semiconductor": "CdSe", "semiconductor_face": "(10-10)", "contact": "Yb", "contact_structure": "fcc", "contact_space_group": "Fm-3m", "spin": "none, so any magnetic order is left out", "terminating_element": null, "segregated_element": null, "method": "Periodic cells of alternating semiconductor and contact, each with two interfaces and its own orientation of the contact, which takes the strain. The learned potential PET-MAD chose each cell's endings and arrangement. The DFT code then relaxed all but the semiconductor's middle in r²SCAN (PAW, 480 eV). A barrier joins r²SCAN's Fermi level to the bulk's HSE06 band edges through the electrostatic potential in that middle, with spin–orbit coupling in the valence edge. It and the interface energy are means of the cell's two interfaces. The interface energy is against the bulk semiconductor and the strained contact, whose strain energy is the learned potential's, at the chemical potentials given, which are in the middle of any range that is left free, and against the pure element for any added atoms. That with no reservoir has each cell at the potentials that favour it least, of those that the two crystals allow. A relaxation has settled once its forces are under 0.12 eV/Å and the next step promises under 0.03 eV, or once they are under 0.35 eV/Å and two steps have gained under 0.03 eV.", "check_against_measurements": {"summary": "The calculated electron barriers were compared with 84 published values, for cleanly laid metals and a few silicides on 16 semiconductors, and their difference between two semiconductors under one contact was 0.42 eV off (root mean square), or 0.38 eV without two partly finished cases. Diamond, SiC, GaN and ZnO were then set aside, as their barriers had been 0.6 to 1.2 eV off in separate checks of changing the contact, and on the other eleven it was 0.30 eV off, against 0.58 eV for predicting none, with barriers that were 0.16 eV too low on average, and nearly 0.4 eV on ZnS, ZnTe and CdTe. The difference between two contacts on one III–V crystal was worse than predicting none, and so was that between two nitrides or other such compounds on Si or Ge. On Ge, counting a later comparison, six of the seven contacts that were calculated under 0.35 eV measure 0.49 to 0.60. The ordered alloys, InAs, GaSb, AlSb, AlP, BP, BAs, BeTe, CdSe, the polar faces of CdS, compound contacts on any of these but Si and Ge, hole barriers, interface energies and the effect of changing the face are unchecked.", "properties": {"electron barrier": {"bar": "missed, with an error in a change of 0.42 eV, against a bar of 0.40 and 1.50 for predicting no change, once two partly finished cases are counted", "least_change_taken_as_resolved": "0.45 eV"}}, "failed": {"a barrier's change between two contacts on one III–V crystal": "an error in a change of 0.22 eV, against a bar of 0.40 and 0.17 for predicting no change", "a barrier's change between two nitrides or other such compounds on Si or Ge": "an error in a change of 0.36 eV, against a bar of 0.40 and 0.26 for predicting no change"}}, "electron_barrier_eV": -0.54, "hole_barrier_eV": 1.96, "hse06_band_gap_eV": 1.41, "values_are": "means over the cells", "cells_without_a_result": 0, "barrier_standard_error_eV": 0.22, "barrier_standard_error_is": "from the difference between a cell's two interfaces", "chemical_potentials_against_the_elements_eV": {"Cd": -0.76, "Se": -0.76, "Yb": 0.0}, "cells": [{"contact_face": "(311)", "contact_strains_percent": [6.9, -3.6], "area_angstrom2": 92.4, "formula": "Cd37Se46Yb30", "electron_barrier_eV": -0.46, "hole_barrier_eV": 1.87, "rough_electron_barriers_at_the_semiconductors_upper_and_lower_faces_from_the_field_in_its_middle_eV": [-0.87, -0.05], "depth_of_the_deepest_atom_whose_bonding_differs_from_the_bulks_angstrom": 5.1, "k_mesh": [4, 2, 1], "largest_force_eV_per_angstrom": 0.219, "relaxation_settled": false, "thickest_mixed_layer_angstrom": 6.7, "contact_atoms": 30, "contact_atoms_over_3.6_angstrom_from_the_semiconductors": 0, "structure_from_the_learned_potential": {"lattice_angstrom": [[0.0, 7.089, 0.0], [-13.038, 0.0, 0.0], [-4.372, -0.151, 37.282]], "species": ["Yb", "Yb", "Yb", "Se", "Se", "Se", "Se", "Yb", "Yb", "Yb", "Yb", "Se", "Yb", "Yb", "Se", "Se", "Se", "Cd", "Cd", "Cd", "Cd", "Yb", "Yb", "Yb", "Cd", "Cd", "Se", "Se", "Cd", "Se", "Cd", "Se", "Cd", "Se", "Cd", "Se", "Cd", "Se", "Cd", "Se", "Cd", "Se", "Cd", "Se", "Cd", "Se", "Cd", "Se", "Cd", "Se", "Cd", "Se", "Cd", "Se", "Cd", "Se", "Cd", "Se", "Cd", "Se", "Cd", "Se", "Cd", "Se", "Cd", "Se", "Cd", "Se", "Cd", "Se", "Cd", "Se", "Cd", "Se", "Cd", "Se", "Cd", "Se", "Cd", "Se", "Se", "Se", "Cd", "Cd", "Yb", "Yb", "Se", "Yb", "Cd", "Cd", "Yb", "Se", "Cd", "Se", "Yb", "Yb", "Yb", "Se", "Yb", "Yb", "Se", "Se", "Se", "Se", "Yb", "Yb", "Yb", "Yb", "Yb", "Yb", "Yb", "Yb", "Yb"], "cartesian_positions_angstrom": [[-1.085, 7.694, -16.583], [-7.998, 6.384, -16.82], [-2.973, 4.196, -16.063], [-6.332, 3.454, -15.879], [-3.846, 6.949, -15.315], [-11.345, 1.662, -15.678], [-13.389, 5.362, -14.916], [-8.911, 2.874, -14.15], [-5.387, 1.668, -13.684], [-5.692, 5.256, -13.588], [-2.247, 6.458, -12.707], [-7.959, 7.074, -13.95], [-10.992, 6.619, -13.583], [-13.124, 2.838, -13.378], [-3.134, 3.526, -13.058], [-10.742, 4.114, -12.146], [-6.97, 3.337, -11.869], [-4.972, 6.955, -10.871], [-0.402, 1.043, -10.618], [-10.688, 1.264, -10.848], [-7.852, 0.946, -10.8], [-4.336, 3.288, -10.25], [-8.72, 5.019, -10.146], [-12.864, 4.723, -10.077], [-2.502, 0.02, -8.957], [-6.521, 0.139, -8.337], [-2.216, 4.296, -8.342], [-6.447, 4.391, -8.217], [-11.065, 0.225, -8.182], [-10.811, 4.453, -8.037], [-8.565, 3.419, -6.807], [-8.738, 0.797, -6.925], [-4.305, 3.44, -6.766], [-4.322, 0.807, -6.99], [-13.119, 3.35, -6.789], [-13.334, 0.747, -6.94], [-4.346, 7.088, -4.391], [-4.346, 4.424, -4.391], [-13.038, 7.088, -4.391], [-13.038, 4.424, -4.391], [-8.692, 7.088, -4.391], [-8.692, 4.424, -4.391], [-6.519, 3.544, -3.136], [-6.519, 0.879, -3.136], [-2.173, 3.544, -3.136], [-2.173, 0.879, -3.136], [-10.865, 3.544, -3.136], [-10.865, 0.879, -3.136], [-2.173, 7.088, -0.627], [-2.173, 4.424, -0.627], [-10.865, 7.088, -0.627], [-10.865, 4.424, -0.627], [-6.519, 7.088, -0.627], [-6.519, 4.424, -0.627], [-4.346, 3.544, 0.627], [-4.346, 0.879, 0.627], [-13.038, 3.544, 0.627], [-13.038, 0.879, 0.627], [-8.692, 3.544, 0.627], [-8.692, 0.879, 0.627], [-13.038, 7.088, 3.136], [-13.038, 4.424, 3.136], [-8.692, 7.088, 3.136], [-8.692, 4.424, 3.136], [-4.346, 7.088, 3.136], [-4.346, 4.424, 3.136], [-2.173, 3.544, 4.391], [-2.173, 0.879, 4.391], [-10.865, 3.544, 4.391], [-10.865, 0.879, 4.391], [-6.519, 3.544, 4.391], [-6.519, 0.879, 4.391], [-10.785, 6.824, 6.831], [-10.777, 4.151, 7.006], [-6.598, 7.074, 6.832], [-6.72, 4.405, 6.9], [-2.305, 7.032, 6.722], [-2.35, 4.318, 6.97], [-13.093, 3.233, 7.832], [-8.762, 0.636, 8.463], [-13.043, 0.498, 8.235], [-4.319, 0.717, 8.345], [-4.774, 3.836, 8.624], [-8.589, 3.528, 8.746], [-6.439, 6.691, 10.261], [-2.106, 5.817, 9.608], [-0.482, 3.494, 10.513], [-11.139, 1.381, 10.513], [-6.499, 3.483, 11.002], [-9.25, 3.956, 11.491], [-3.31, 2.449, 11.085], [-3.439, -0.309, 11.987], [-6.527, 1.474, 13.006], [-11.898, 0.398, 13.437], [-12.545, 4.492, 13.063], [-4.996, 4.944, 13.687], [-8.76, 6.098, 13.75], [-2.353, 3.467, 13.81], [-1.85, 0.634, 14.24], [-9.663, 2.444, 14.348], [-7.259, 4.017, 15.481], [-11.667, 3.999, 15.993], [-3.888, 6.473, 16.034], [-9.08, 7.474, 16.446], [-1.794, 4.294, 16.54], [-6.196, 1.286, 16.302], [-5.441, 4.673, 17.851], [0.668, 2.867, 18.913], [1.052, 6.982, 16.517], [-2.785, 4.192, 20.354], [-2.507, 7.827, 18.362], [-9.163, 4.678, 17.672], [-9.024, 1.089, 19.412]]}, "structure_relaxed_in_r2scan": {"lattice_angstrom": [[0.0, 7.089, 0.0], [-13.038, 0.0, 0.0], [-4.353, 0.165, 36.319]], "species": ["Yb", "Yb", "Yb", "Se", "Se", "Se", "Se", "Yb", "Yb", "Yb", "Yb", "Se", "Yb", "Yb", "Se", "Se", "Se", "Cd", "Cd", "Cd", "Cd", "Yb", "Yb", "Yb", "Cd", "Cd", "Se", "Se", "Cd", "Se", "Cd", "Se", "Cd", "Se", "Cd", "Se", "Cd", "Se", "Cd", "Se", "Cd", "Se", "Cd", "Se", "Cd", "Se", "Cd", "Se", "Cd", "Se", "Cd", "Se", "Cd", "Se", "Cd", "Se", "Cd", "Se", "Cd", "Se", "Cd", "Se", "Cd", "Se", "Cd", "Se", "Cd", "Se", "Cd", "Se", "Cd", "Se", "Cd", "Se", "Cd", "Se", "Cd", "Se", "Cd", "Se", "Se", "Se", "Cd", "Cd", "Yb", "Yb", "Se", "Yb", "Cd", "Cd", "Yb", "Se", "Cd", "Se", "Yb", "Yb", "Yb", "Se", "Yb", "Yb", "Se", "Se", "Se", "Se", "Yb", "Yb", "Yb", "Yb", "Yb", "Yb", "Yb", "Yb", "Yb"], "cartesian_positions_angstrom": [[-1.129, 7.653, -16.237], [-8.192, 5.687, -16.761], [-2.841, 4.368, -15.708], [-5.768, 3.732, -16.126], [-3.661, 7.099, -14.881], [-11.566, 1.643, -15.278], [-13.356, 5.429, -14.542], [-9.247, 2.666, -13.624], [-5.371, 1.975, -13.643], [-5.849, 5.574, -13.625], [-2.308, 6.4, -12.41], [-7.602, 7.671, -14.894], [-10.622, 6.399, -13.864], [-13.154, 2.932, -13.063], [-3.146, 3.638, -12.909], [-10.845, 4.327, -11.93], [-7.046, 3.596, -11.984], [-4.936, 7.132, -10.914], [-0.277, 0.927, -10.58], [-10.586, 0.912, -11.146], [-7.684, 0.791, -11.059], [-4.507, 3.574, -10.268], [-8.766, 4.997, -10.002], [-12.857, 4.735, -9.855], [-2.604, -0.05, -9.091], [-6.522, 0.185, -8.401], [-2.258, 4.218, -8.413], [-6.511, 4.345, -8.22], [-11.125, 0.32, -8.397], [-10.818, 4.447, -7.964], [-8.609, 3.342, -6.801], [-8.787, 0.736, -6.947], [-4.314, 3.385, -6.796], [-4.324, 0.757, -6.957], [-13.132, 3.3, -6.785], [-13.333, 0.717, -6.922], [-4.346, 7.088, -4.391], [-4.346, 4.424, -4.391], [-13.038, 7.088, -4.391], [-13.038, 4.424, -4.391], [-8.692, 7.088, -4.391], [-8.692, 4.424, -4.391], [-6.519, 3.544, -3.136], [-6.519, 0.879, -3.136], [-2.173, 3.544, -3.136], [-2.173, 0.879, -3.136], [-10.865, 3.544, -3.136], [-10.865, 0.879, -3.136], [-2.173, 7.088, -0.627], [-2.173, 4.424, -0.627], [-10.865, 7.088, -0.627], [-10.865, 4.424, -0.627], [-6.519, 7.088, -0.627], [-6.519, 4.424, -0.627], [-4.346, 3.544, 0.627], [-4.346, 0.879, 0.627], [-13.038, 3.544, 0.627], [-13.038, 0.879, 0.627], [-8.692, 3.544, 0.627], [-8.692, 0.879, 0.627], [-13.038, 7.088, 3.136], [-13.038, 4.424, 3.136], [-8.692, 7.088, 3.136], [-8.692, 4.424, 3.136], [-4.346, 7.088, 3.136], [-4.346, 4.424, 3.136], [-2.173, 3.544, 4.391], [-2.173, 0.879, 4.391], [-10.865, 3.544, 4.391], [-10.865, 0.879, 4.391], [-6.519, 3.544, 4.391], [-6.519, 0.879, 4.391], [-10.886, 6.826, 6.849], [-10.888, 4.162, 6.965], [-6.645, 7.03, 6.853], [-6.695, 4.361, 6.958], [-2.344, 7.081, 6.803], [-2.351, 4.319, 6.952], [-13.148, 3.2, 7.915], [-8.86, 0.709, 8.388], [-13.073, 0.457, 8.311], [-4.374, 0.545, 8.62], [-4.737, 3.838, 8.803], [-8.723, 3.607, 8.731], [-6.818, 6.74, 10.16], [-2.158, 5.628, 9.576], [-0.624, 3.378, 10.596], [-11.22, 1.508, 10.495], [-6.516, 3.56, 11.184], [-9.374, 3.981, 11.432], [-3.391, 2.123, 11.254], [-2.315, -0.384, 12.124], [-6.662, 1.274, 12.866], [-11.614, 0.382, 13.344], [-12.856, 4.755, 12.977], [-4.704, 5.401, 13.337], [-8.734, 6.076, 13.666], [-2.543, 3.428, 13.895], [-1.532, 0.886, 14.457], [-9.58, 2.431, 14.221], [-7.152, 4.038, 15.193], [-11.533, 3.953, 15.842], [-3.836, 6.667, 15.785], [-8.933, 7.441, 16.235], [-1.648, 4.54, 16.396], [-6.188, 1.351, 16.108], [-5.408, 4.845, 17.364], [0.644, 2.539, 18.715], [1.289, 6.877, 16.232], [-2.926, 4.306, 19.829], [-2.515, 7.886, 18.096], [-9.052, 4.692, 17.406], [-9.094, 1.086, 18.987]]}}, {"contact_face": "(311)", "contact_strains_percent": [2.4, 0.7], "area_angstrom2": 92.4, "formula": "Cd37Se44Yb29", "electron_barrier_eV": -0.67, "hole_barrier_eV": 2.09, "rough_electron_barriers_at_the_semiconductors_upper_and_lower_faces_from_the_field_in_its_middle_eV": [-0.52, -0.83], "depth_of_the_deepest_atom_whose_bonding_differs_from_the_bulks_angstrom": 5.2, "k_mesh": [4, 2, 1], "largest_force_eV_per_angstrom": 0.064, "relaxation_settled": true, "thickest_mixed_layer_angstrom": 7.2, "contact_atoms": 29, "contact_atoms_over_3.6_angstrom_from_the_semiconductors": 0, "structure_from_the_learned_potential": {"lattice_angstrom": [[4.346, 7.089, 0.0], [-8.692, 7.089, 0.0], [1.443, -1.221, 35.349]], "species": ["Se", "Se", "Se", "Se", "Yb", "Se", "Yb", "Yb", "Yb", "Yb", "Yb", "Se", "Cd", "Cd", "Cd", "Yb", "Cd", "Cd", "Yb", "Yb", "Yb", "Cd", "Yb", "Se", "Se", "Cd", "Se", "Cd", "Se", "Cd", "Se", "Cd", "Se", "Cd", "Se", "Cd", "Se", "Cd", "Se", "Cd", "Se", "Cd", "Se", "Cd", "Se", "Cd", "Se", "Cd", "Se", "Cd", "Se", "Cd", "Se", "Cd", "Se", "Cd", "Se", "Cd", "Se", "Cd", "Se", "Cd", "Se", "Cd", "Se", "Cd", "Se", "Cd", "Se", "Cd", "Se", "Cd", "Se", "Cd", "Se", "Se", "Se", "Cd", "Cd", "Cd", "Se", "Yb", "Yb", "Yb", "Cd", "Yb", "Cd", "Cd", "Se", "Se", "Yb", "Se", "Yb", "Yb", "Yb", "Yb", "Se", "Se", "Yb", "Se", "Se", "Se", "Yb", "Yb", "Yb", "Yb", "Yb", "Yb", "Yb", "Yb"], "cartesian_positions_angstrom": [[2.27, 7.564, -16.485], [-6.362, 9.532, -16.36], [-1.736, 8.534, -14.55], [-0.771, 4.405, -14.861], [2.106, 5.407, -14.466], [-3.511, 12.505, -14.575], [-4.797, 6.166, -14.704], [-3.184, 2.431, -14.152], [0.538, 1.474, -13.876], [-4.309, 9.764, -13.671], [-1.397, 6.282, -12.578], [-3.962, 4.633, -12.249], [1.897, 7.124, -11.768], [-5.861, 7.896, -11.768], [1.766, 3.911, -11.64], [-3.666, 12.525, -11.094], [-0.708, 2.413, -11.106], [-3.329, 8.96, -10.809], [0.148, 9.471, -10.295], [-4.204, 5.989, -9.535], [0.06, 5.741, -9.242], [2.864, 7.468, -9.069], [-6.633, 8.661, -8.812], [-2.024, 11.24, -8.551], [-2.223, 4.026, -8.443], [-2.096, 8.09, -8.413], [2.237, 4.349, -8.029], [0.046, 10.529, -6.781], [0.179, 7.853, -6.994], [-4.168, 10.642, -6.862], [-4.378, 7.886, -6.981], [-0.088, 3.336, -6.731], [0.05, 0.732, -6.913], [0.0, 7.088, -4.391], [0.0, 4.424, -4.391], [-4.346, 7.088, -4.391], [-4.346, 4.424, -4.391], [-4.346, 14.177, -4.391], [-4.346, 11.513, -4.391], [-2.173, 3.544, -3.136], [2.173, 7.968, -3.136], [-2.173, 10.633, -3.136], [-2.173, 7.968, -3.136], [-6.519, 10.633, -3.136], [-6.519, 7.968, -3.136], [2.173, 7.088, -0.627], [2.173, 4.424, -0.627], [-2.173, 7.088, -0.627], [-2.173, 4.424, -0.627], [-6.519, 7.088, -0.627], [-2.173, 11.513, -0.627], [0.0, 3.544, 0.627], [0.0, 0.879, 0.627], [0.0, 10.633, 0.627], [0.0, 7.968, 0.627], [-4.346, 10.633, 0.627], [-4.346, 7.968, 0.627], [-4.346, 14.177, 3.136], [-4.346, 11.513, 3.136], [0.0, 7.088, 3.136], [0.0, 4.424, 3.136], [-4.346, 7.088, 3.136], [-4.346, 4.424, 3.136], [-6.519, 10.633, 4.391], [-6.519, 7.968, 4.391], [-2.173, 3.544, 4.391], [2.173, 7.968, 4.391], [-2.173, 10.633, 4.391], [-2.173, 7.968, 4.391], [-7.218, 6.591, 6.426], [-2.142, 11.26, 7.069], [2.057, 6.822, 6.7], [2.37, 4.211, 6.949], [-2.118, 7.094, 6.845], [-1.747, 4.433, 6.878], [0.144, 7.617, 8.438], [-0.137, 0.544, 8.226], [-4.052, 4.354, 8.33], [-4.457, 10.937, 9.002], [0.48, 3.326, 8.649], [-3.819, 7.473, 9.071], [-1.575, 5.714, 9.974], [2.156, 6.103, 10.178], [-1.682, 9.579, 10.046], [-2.434, 2.566, 9.846], [-6.632, 6.511, 9.889], [-6.028, 9.566, 11.049], [0.043, 3.376, 11.447], [-1.077, 7.867, 12.351], [-1.526, 11.8, 12.081], [-3.967, 7.017, 12.594], [2.657, 6.694, 13.044], [1.694, 9.444, 12.93], [-4.337, 11.45, 12.962], [-0.109, 5.529, 13.868], [-7.354, 8.647, 13.959], [-4.204, 8.966, 14.759], [-3.025, 4.848, 14.586], [-1.397, 10.296, 14.753], [1.441, 4.084, 16.106], [-0.012, 7.828, 16.254], [-3.042, 12.903, 15.466], [-3.016, 6.975, 16.695], [-4.498, 10.658, 17.079], [2.86, 6.826, 15.938], [-2.374, 3.285, 17.002], [-0.956, 9.291, 18.718], [-6.14, 5.593, 18.129], [-7.816, 8.872, 17.94], [0.423, 5.569, 18.563]]}, "structure_relaxed_in_r2scan": {"lattice_angstrom": [[4.346, 7.089, 0.0], [-8.692, 7.089, 0.0], [1.359, -1.12, 34.205]], "species": ["Se", "Se", "Se", "Se", "Yb", "Se", "Yb", "Yb", "Yb", "Yb", "Yb", "Se", "Cd", "Cd", "Cd", "Yb", "Cd", "Cd", "Yb", "Yb", "Yb", "Cd", "Yb", "Se", "Se", "Cd", "Se", "Cd", "Se", "Cd", "Se", "Cd", "Se", "Cd", "Se", "Cd", "Se", "Cd", "Se", "Cd", "Se", "Cd", "Se", "Cd", "Se", "Cd", "Se", "Cd", "Se", "Cd", "Se", "Cd", "Se", "Cd", "Se", "Cd", "Se", "Cd", "Se", "Cd", "Se", "Cd", "Se", "Cd", "Se", "Cd", "Se", "Cd", "Se", "Cd", "Se", "Cd", "Se", "Cd", "Se", "Se", "Se", "Cd", "Cd", "Cd", "Se", "Yb", "Yb", "Yb", "Cd", "Yb", "Cd", "Cd", "Se", "Se", "Yb", "Se", "Yb", "Yb", "Yb", "Yb", "Se", "Se", "Yb", "Se", "Se", "Se", "Yb", "Yb", "Yb", "Yb", "Yb", "Yb", "Yb", "Yb"], "cartesian_positions_angstrom": [[2.507, 7.745, -15.74], [-6.732, 9.38, -15.918], [-1.642, 8.642, -14.032], [-0.712, 4.564, -14.203], [2.09, 5.461, -14.084], [-3.607, 12.331, -14.139], [-5.031, 5.956, -14.216], [-3.183, 2.611, -13.811], [0.395, 1.425, -13.443], [-4.509, 9.524, -13.783], [-1.498, 6.477, -12.147], [-3.89, 4.674, -11.898], [1.869, 7.255, -11.597], [-5.943, 7.726, -11.603], [1.916, 3.788, -11.447], [-3.699, 12.347, -11.105], [-0.788, 2.822, -10.877], [-3.525, 9.029, -10.852], [0.268, 9.529, -10.048], [-4.352, 5.978, -9.371], [0.238, 5.788, -9.08], [2.997, 7.462, -9.101], [-6.587, 8.681, -8.695], [-1.99, 11.149, -8.55], [-2.188, 4.226, -8.391], [-2.069, 7.95, -8.631], [2.301, 4.292, -8.03], [0.075, 10.526, -6.777], [0.187, 7.865, -7.001], [-4.089, 10.591, -6.858], [-4.351, 7.86, -7.015], [-0.065, 3.369, -6.771], [0.133, 0.758, -6.909], [0.0, 7.088, -4.391], [0.0, 4.424, -4.391], [-4.346, 7.088, -4.391], [-4.346, 4.424, -4.391], [-4.346, 14.177, -4.391], [-4.346, 11.513, -4.391], [-2.173, 3.544, -3.136], [2.173, 7.968, -3.136], [-2.173, 10.633, -3.136], [-2.173, 7.968, -3.136], [-6.519, 10.633, -3.136], [-6.519, 7.968, -3.136], [2.173, 7.088, -0.627], [2.173, 4.424, -0.627], [-2.173, 7.088, -0.627], [-2.173, 4.424, -0.627], [-6.519, 7.088, -0.627], [-2.173, 11.513, -0.627], [0.0, 3.544, 0.627], [0.0, 0.879, 0.627], [0.0, 10.633, 0.627], [0.0, 7.968, 0.627], [-4.346, 10.633, 0.627], [-4.346, 7.968, 0.627], [-4.346, 14.177, 3.136], [-4.346, 11.513, 3.136], [0.0, 7.088, 3.136], [0.0, 4.424, 3.136], [-4.346, 7.088, 3.136], [-4.346, 4.424, 3.136], [-6.519, 10.633, 4.391], [-6.519, 7.968, 4.391], [-2.173, 3.544, 4.391], [2.173, 7.968, 4.391], [-2.173, 10.633, 4.391], [-2.173, 7.968, 4.391], [-7.761, 6.28, 6.196], [-1.943, 11.252, 7.189], [2.35, 6.874, 6.742], [2.532, 4.233, 7.0], [-2.027, 7.057, 6.829], [-1.543, 4.422, 6.823], [0.263, 7.675, 8.356], [0.1, 0.62, 8.502], [-3.781, 4.171, 8.246], [-4.588, 10.809, 9.308], [0.552, 3.46, 8.709], [-3.666, 7.55, 9.074], [-1.417, 5.822, 9.805], [2.283, 6.397, 10.012], [-1.494, 9.527, 9.881], [-2.366, 2.728, 10.196], [-6.266, 6.186, 9.326], [-6.251, 9.007, 11.064], [0.113, 3.507, 11.556], [-1.154, 7.819, 12.138], [-1.662, 11.766, 11.725], [-3.97, 6.844, 12.208], [2.505, 6.465, 12.826], [1.936, 9.224, 13.185], [-4.393, 11.385, 12.554], [-0.209, 5.668, 13.807], [-7.393, 8.743, 14.047], [-4.317, 8.869, 14.212], [-3.109, 4.856, 14.23], [-1.447, 10.232, 14.311], [1.498, 4.201, 15.897], [0.204, 7.981, 15.741], [-3.199, 12.638, 14.975], [-3.212, 6.999, 16.358], [-4.488, 10.415, 16.514], [2.948, 6.752, 15.668], [-2.562, 3.39, 16.588], [-0.941, 9.322, 18.073], [-6.446, 5.62, 17.564], [-8.057, 9.152, 17.578], [0.063, 5.676, 18.043]]}}, {"contact_face": "(100)", "contact_strains_percent": [1.2, -3.5], "area_angstrom2": 92.4, "formula": "Cd38Se45Yb42", "electron_barrier_eV": -0.5, "hole_barrier_eV": 1.91, "rough_electron_barriers_at_the_semiconductors_upper_and_lower_faces_from_the_field_in_its_middle_eV": [-1.0, 0.0], "depth_of_the_deepest_atom_whose_bonding_differs_from_the_bulks_angstrom": 3.9, "k_mesh": [4, 2, 1], "largest_force_eV_per_angstrom": 0.166, "relaxation_settled": false, "thickest_mixed_layer_angstrom": 8.1, "contact_atoms": 42, "contact_atoms_over_3.6_angstrom_from_the_semiconductors": 10, "structure_from_the_learned_potential": {"lattice_angstrom": [[4.346, 7.089, 0.0], [-8.692, 7.089, 0.0], [3.126, 1.424, 43.052]], "species": ["Yb", "Yb", "Yb", "Yb", "Yb", "Yb", "Se", "Se", "Se", "Se", "Se", "Yb", "Yb", "Yb", "Yb", "Yb", "Yb", "Se", "Se", "Se", "Cd", "Cd", "Cd", "Cd", "Yb", "Yb", "Cd", "Se", "Se", "Cd", "Cd", "Se", "Cd", "Se", "Cd", "Se", "Cd", "Se", "Cd", "Se", "Cd", "Se", "Cd", "Se", "Cd", "Se", "Cd", "Se", "Cd", "Se", "Cd", "Se", "Cd", "Se", "Cd", "Se", "Cd", "Se", "Cd", "Se", "Cd", "Se", "Cd", "Se", "Cd", "Se", "Cd", "Se", "Cd", "Se", "Cd", "Se", "Cd", "Se", "Cd", "Se", "Cd", "Se", "Cd", "Se", "Cd", "Se", "Se", "Se", "Cd", "Cd", "Yb", "Yb", "Yb", "Cd", "Se", "Cd", "Cd", "Se", "Cd", "Yb", "Yb", "Yb", "Yb", "Yb", "Se", "Se", "Se", "Se", "Yb", "Yb", "Yb", "Yb", "Yb", "Yb", "Se", "Yb", "Yb", "Yb", "Yb", "Yb", "Yb", "Yb", "Yb", "Yb", "Yb", "Yb", "Yb", "Yb", "Yb"], "cartesian_positions_angstrom": [[-0.086, -0.007, -17.056], [-0.346, 7.278, -16.999], [-2.356, 10.708, -17.038], [1.924, 3.854, -16.938], [-2.235, 3.59, -16.997], [-4.384, 7.263, -16.913], [-6.697, 8.39, -15.373], [2.04, 8.217, -15.337], [-4.47, 4.766, -15.296], [-4.519, 11.861, -15.143], [-0.214, 4.882, -15.132], [-0.186, 9.386, -13.584], [-6.585, 5.953, -13.547], [-0.188, 2.382, -13.525], [1.983, 6.001, -13.322], [-4.722, 9.488, -13.285], [-2.359, 5.966, -13.225], [-2.352, 10.573, -11.908], [-2.428, 3.385, -11.885], [-0.166, 7.138, -11.647], [-7.156, 7.966, -11.142], [1.696, 3.685, -10.849], [-1.284, 1.101, -10.57], [-4.453, 7.098, -10.797], [-4.022, 12.229, -10.035], [-0.212, 9.626, -9.849], [-6.417, 7.383, -8.402], [-2.208, 4.017, -8.277], [2.292, 4.378, -8.216], [-2.575, 6.629, -8.709], [2.152, 7.118, -8.164], [-1.987, 11.473, -8.086], [0.137, 10.43, -6.684], [-0.236, 7.792, -7.201], [-4.148, 10.495, -6.82], [-4.273, 7.877, -6.905], [-0.006, 3.461, -6.893], [0.058, 0.801, -6.877], [0.0, 7.088, -4.391], [0.0, 4.424, -4.391], [-4.346, 7.088, -4.391], [-4.346, 4.424, -4.391], [-4.346, 14.177, -4.391], [-4.346, 11.513, -4.391], [-2.173, 3.544, -3.136], [2.173, 7.968, -3.136], [-2.173, 10.633, -3.136], [-2.173, 7.968, -3.136], [-6.519, 10.633, -3.136], [-6.519, 7.968, -3.136], [2.173, 7.088, -0.627], [2.173, 4.424, -0.627], [-2.173, 7.088, -0.627], [-2.173, 4.424, -0.627], [-6.519, 7.088, -0.627], [-2.173, 11.513, -0.627], [0.0, 3.544, 0.627], [0.0, 0.879, 0.627], [0.0, 10.633, 0.627], [0.0, 7.968, 0.627], [-4.346, 10.633, 0.627], [-4.346, 7.968, 0.627], [-4.346, 14.177, 3.136], [-4.346, 11.513, 3.136], [0.0, 7.088, 3.136], [0.0, 4.424, 3.136], [-4.346, 7.088, 3.136], [-4.346, 4.424, 3.136], [-6.519, 10.633, 4.391], [-6.519, 7.968, 4.391], [-2.173, 3.544, 4.391], [2.173, 7.968, 4.391], [-2.173, 10.633, 4.391], [-2.173, 7.968, 4.391], [-6.714, 7.02, 6.776], [-2.011, 11.401, 7.092], [2.126, 7.09, 6.78], [1.945, 4.382, 7.035], [-2.078, 6.859, 6.797], [-1.907, 4.231, 6.907], [-4.454, 10.632, 7.785], [-4.37, 7.899, 7.961], [-0.088, 0.508, 8.365], [0.03, 7.721, 8.36], [-0.096, 3.358, 8.934], [-3.8, 3.509, 8.575], [-2.245, 9.076, 9.71], [2.017, 5.782, 9.977], [-5.687, 5.949, 9.937], [-1.922, 4.851, 10.689], [-4.019, 11.332, 10.634], [0.753, 1.362, 10.998], [-3.89, 2.857, 11.372], [-3.442, 7.219, 11.635], [2.372, 8.069, 12.356], [-5.151, 9.337, 12.625], [-0.157, 3.726, 12.978], [-3.818, 12.986, 13.17], [-0.981, 7.674, 13.233], [-4.082, 5.104, 13.643], [2.382, 4.407, 14.314], [-2.23, 10.352, 14.51], [-5.885, 7.306, 14.723], [-1.315, 2.056, 15.24], [-3.449, 8.226, 16.411], [1.428, 2.233, 16.399], [2.506, 6.405, 16.527], [-1.234, 5.019, 16.491], [0.223, 9.478, 16.48], [-6.533, 5.292, 16.791], [-4.778, 10.667, 17.896], [1.436, 4.22, 19.699], [-0.428, 7.214, 19.557], [-2.374, 10.147, 19.82], [-4.166, 13.231, 19.837], [-1.572, 2.144, 19.506], [-3.642, 5.17, 19.56], [-5.529, 8.206, 19.768], [2.015, 6.677, 22.752], [0.245, 9.709, 22.749], [-6.021, 5.642, 22.847], [0.736, 1.605, 22.868], [-1.102, 4.682, 22.708], [-2.982, 7.692, 22.789], [-4.879, 10.723, 22.887]]}, "structure_relaxed_in_r2scan": {"lattice_angstrom": [[4.346, 7.089, 0.0], [-8.692, 7.089, 0.0], [3.105, 1.396, 42.443]], "species": ["Yb", "Yb", "Yb", "Yb", "Yb", "Yb", "Se", "Se", "Se", "Se", "Se", "Yb", "Yb", "Yb", "Yb", "Yb", "Yb", "Se", "Se", "Se", "Cd", "Cd", "Cd", "Cd", "Yb", "Yb", "Cd", "Se", "Se", "Cd", "Cd", "Se", "Cd", "Se", "Cd", "Se", "Cd", "Se", "Cd", "Se", "Cd", "Se", "Cd", "Se", "Cd", "Se", "Cd", "Se", "Cd", "Se", "Cd", "Se", "Cd", "Se", "Cd", "Se", "Cd", "Se", "Cd", "Se", "Cd", "Se", "Cd", "Se", "Cd", "Se", "Cd", "Se", "Cd", "Se", "Cd", "Se", "Cd", "Se", "Cd", "Se", "Cd", "Se", "Cd", "Se", "Cd", "Se", "Se", "Se", "Cd", "Cd", "Yb", "Yb", "Yb", "Cd", "Se", "Cd", "Cd", "Se", "Cd", "Yb", "Yb", "Yb", "Yb", "Yb", "Se", "Se", "Se", "Se", "Yb", "Yb", "Yb", "Yb", "Yb", "Yb", "Se", "Yb", "Yb", "Yb", "Yb", "Yb", "Yb", "Yb", "Yb", "Yb", "Yb", "Yb", "Yb", "Yb", "Yb"], "cartesian_positions_angstrom": [[-0.063, 0.014, -16.868], [-0.306, 7.29, -16.863], [-2.334, 10.764, -16.903], [1.929, 3.829, -16.741], [-2.241, 3.621, -16.808], [-4.427, 7.312, -16.718], [-6.721, 8.41, -15.156], [2.055, 8.252, -15.234], [-4.469, 4.824, -15.19], [-4.522, 11.877, -15.061], [-0.2, 4.898, -15.028], [-0.183, 9.462, -13.55], [-6.604, 5.92, -13.503], [-0.226, 2.44, -13.459], [1.985, 6.055, -13.296], [-4.674, 9.539, -13.252], [-2.325, 5.962, -13.129], [-2.334, 10.603, -11.894], [-2.459, 3.398, -11.905], [-0.146, 7.228, -11.771], [-7.239, 7.941, -11.164], [1.854, 3.686, -11.024], [-1.32, 1.055, -10.638], [-4.509, 7.142, -10.892], [-4.005, 12.225, -10.019], [-0.166, 9.576, -9.856], [-6.391, 7.269, -8.423], [-2.236, 4.016, -8.275], [2.312, 4.334, -8.3], [-2.66, 6.631, -8.824], [2.144, 7.118, -8.248], [-2.024, 11.381, -8.143], [0.122, 10.42, -6.709], [-0.222, 7.783, -7.179], [-4.204, 10.484, -6.857], [-4.288, 7.864, -6.886], [-0.002, 3.437, -6.937], [0.081, 0.774, -6.892], [0.0, 7.088, -4.391], [0.0, 4.424, -4.391], [-4.346, 7.088, -4.391], [-4.346, 4.424, -4.391], [-4.346, 14.177, -4.391], [-4.346, 11.513, -4.391], [-2.173, 3.544, -3.136], [2.173, 7.968, -3.136], [-2.173, 10.633, -3.136], [-2.173, 7.968, -3.136], [-6.519, 10.633, -3.136], [-6.519, 7.968, -3.136], [2.173, 7.088, -0.627], [2.173, 4.424, -0.627], [-2.173, 7.088, -0.627], [-2.173, 4.424, -0.627], [-6.519, 7.088, -0.627], [-2.173, 11.513, -0.627], [0.0, 3.544, 0.627], [0.0, 0.879, 0.627], [0.0, 10.633, 0.627], [0.0, 7.968, 0.627], [-4.346, 10.633, 0.627], [-4.346, 7.968, 0.627], [-4.346, 14.177, 3.136], [-4.346, 11.513, 3.136], [0.0, 7.088, 3.136], [0.0, 4.424, 3.136], [-4.346, 7.088, 3.136], [-4.346, 4.424, 3.136], [-6.519, 10.633, 4.391], [-6.519, 7.968, 4.391], [-2.173, 3.544, 4.391], [2.173, 7.968, 4.391], [-2.173, 10.633, 4.391], [-2.173, 7.968, 4.391], [-6.707, 6.992, 6.8], [-2.034, 11.38, 7.084], [2.142, 7.109, 6.816], [1.944, 4.388, 7.031], [-2.051, 6.84, 6.837], [-1.907, 4.217, 6.943], [-4.466, 10.62, 7.82], [-4.349, 7.876, 8.001], [-0.069, 0.462, 8.419], [0.029, 7.746, 8.424], [-0.017, 3.336, 9.198], [-3.85, 3.601, 8.626], [-2.247, 9.08, 9.722], [2.079, 5.855, 9.895], [-5.774, 6.043, 9.958], [-1.761, 5.015, 10.92], [-4.06, 11.286, 10.675], [0.676, 1.235, 11.174], [-3.827, 2.951, 11.391], [-3.508, 7.304, 11.643], [2.305, 8.01, 12.378], [-5.268, 9.285, 12.589], [-0.15, 3.698, 13.077], [-3.808, 12.838, 13.186], [-1.022, 7.658, 13.212], [-4.058, 5.197, 13.661], [2.406, 4.278, 14.342], [-2.093, 10.338, 14.546], [-5.906, 7.306, 14.73], [-1.353, 2.151, 15.315], [-3.437, 8.25, 16.395], [1.417, 2.198, 16.388], [2.45, 6.403, 16.418], [-1.252, 5.017, 16.512], [0.198, 9.472, 16.486], [-6.49, 5.292, 16.753], [-4.773, 10.638, 17.862], [1.45, 4.212, 19.563], [-0.424, 7.196, 19.452], [-2.365, 10.124, 19.688], [-4.164, 13.185, 19.682], [-1.563, 2.111, 19.413], [-3.651, 5.147, 19.451], [-5.528, 8.202, 19.649], [2.031, 6.662, 22.45], [0.272, 9.688, 22.491], [-6.015, 5.624, 22.543], [0.747, 1.6, 22.552], [-1.108, 4.656, 22.414], [-2.982, 7.664, 22.486], [-4.879, 10.706, 22.577]]}}], "run_times": ["structure search with the learned potential PET-MAD, 4 runs (110 to 125 atoms): 468 to 535 s each on 16 vCPUs (AMD EPYC, Intel Xeon).", "r²SCAN relaxation, 3 runs (110 to 125 atoms): 4,016 to 4,761 s each on 16 vCPUs (AMD EPYC, Intel Xeon).", "r²SCAN single point, 3 runs (110 to 125 atoms): 1,103 to 2,334 s each on 16 vCPUs (AMD EPYC, Intel Xeon)."]}